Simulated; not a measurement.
{"material": "amorphous Lu₀.₇Mg₀.₃O₁.₃₅ on 4H-SiC", "family": "amorphous insulators on GaN and silicon carbide", "design": {"channel": "4H-SiC", "host": "Lu", "guest": "Mg", "share": 0.3, "nitrogen": 0}, "what": "one periodic stack of amorphous Lu₀.₇Mg₀.₃O₁.₃₅ and 4H-SiC(0001), with two interfaces", "formula": "Lu30Mg13C120H24O70Si120", "method": "Quenched from the melt with the learned potential PET-MAD, and partly relaxed in r²SCAN with the channel's inner planes held. The barriers use this stack's line-up, HSE06 edges for the channel, and dielectric-dependent PBE0 edges for the vibrating glass. The channel is two mirrored halves, whose backs are capped with hydrogen and face each other across a gap.", "check_against_measurements": {"summary": "Barriers for holes were compared with 18 photoemission values from three groups, mostly of simple oxides on GaN. A change of insulator within one group's values was 0.63 eV off, against 1.03 eV for predicting no change, but among the metal oxides alone it was hardly better than predicting no change. Barriers for electrons failed the same check (1.6 eV off, no better than no change), and oxynitrides, the interface's own dipole and the other properties are unchecked.", "properties": {"barrier for holes": {"bar": "missed, with an error in a change of 0.63 eV, where 0.5 was allowed and predicting no change gives 1.03", "least_change_taken_as_resolved": "0.65 eV"}}, "failed": {"barrier for electrons": "an error in a change of 1.63 eV, against a bar of 0.50 and 1.60 for predicting no change"}}, "known_limit": "Against 12 measured cases on GaN and SiC, ten of this method's conduction edges were within about 0.8 eV, as often high as low. MgO's was about 3 eV too low, and that of an oxide of Al and Ti 1.5 eV too high. So a change in the barrier for electrons between insulators was no better than predicting none.", "caveats": ["By our own rule, a cell is partly crystallised if its cations' strongest Bragg peak is over half a perfect crystal's. Glassy ones have 0.15 to 0.4 of it, and some lie between.", "The hybrid's gaps of these glasses can miss those of real films by about 2 eV either way. Silica's is 9.9 eV against a measured 8.9 (Afanas'ev and Stesmans, 2000), and MgO's barriers on GaN are 2.3 eV for holes and 0.1 for electrons, against a measured 1.2 and 2.8 (Supardan and colleagues, 2019)."], "quench_ps": 13.8, "partly_crystallised": false, "strongest_bragg_peak_of_the_cations": 0.279, "barriers_ev": {"electrons": -0.274, "holes": 2.795}, "r2scan_gap_at_one_k_point_ev": 1.589, "largest_force_left_ev_angstrom": 0.602, "structure_from_learned_potential": {"lattice_angstrom": [[9.228, 5.328, 0.0], [-9.228, 5.328, 0.0], [0.0, 0.0, 46.481]], "sites_fractional": [["Si", 0.0009, 0.5045, 0.5888], ["Si", 0.1693, 0.837, 0.591], ["Si", 0.9992, 0.0009, 0.5896], ["Si", 0.1686, 0.3343, 0.5912], ["Si", 0.334, 0.6695, 0.5897], ["Si", 0.3338, 0.1677, 0.5895], ["Si", 0.5028, 0.5005, 0.5889], ["Si", 0.6675, 0.833, 0.5894], ["Si", 0.501, 0.0039, 0.5898], ["Si", 0.6691, 0.3353, 0.5894], ["Si", 0.8395, 0.6714, 0.5889], ["Si", 0.8325, 0.168, 0.5893], ["C", 0.1688, 0.6703, 0.5761], ["C", 0.3347, 0.0022, 0.5763], ["C", 0.167, 0.1682, 0.5766], ["C", 0.3341, 0.5012, 0.5766], ["C", 0.5016, 0.8361, 0.5765], ["C", 0.5011, 0.3333, 0.576], ["C", 0.6693, 0.6682, 0.5759], ["C", 0.8328, 0.0004, 0.576], ["C", 0.667, 0.1685, 0.5757], ["C", 0.8333, 0.5018, 0.5754], ["C", 0.004, 0.8377, 0.5759], ["C", 0.0023, 0.3353, 0.5769], ["Si", 0.1671, 0.6676, 0.5356], ["Si", 0.3333, 0.0001, 0.5356], ["Si", 0.1666, 0.1669, 0.5357], ["Si", 0.3329, 0.4999, 0.5358], ["Si", 0.5002, 0.8339, 0.5356], ["Si", 0.5001, 0.3331, 0.5354], ["Si", 0.6672, 0.667, 0.5354], ["Si", 0.8331, 0.9999, 0.5355], ["Si", 0.6665, 0.1669, 0.5353], ["Si", 0.833, 0.5001, 0.5352], ["Si", 0.001, 0.8343, 0.5355], ["Si", 0.0008, 0.3337, 0.5358], ["C", 0.1667, 0.5, 0.522], ["C", 0.3333, 0.8333, 0.522], ["C", 0.1667, 1.0, 0.522], ["C", 0.3333, 0.3333, 0.522], ["C", 0.5, 0.6667, 0.522], ["C", 0.5, 0.1667, 0.522], ["C", 0.6667, 0.5, 0.522], ["C", 0.8333, 0.8333, 0.522], ["C", 0.6667, 1.0, 0.522], ["C", 0.8333, 0.3333, 0.522], ["C", 0.0, 0.6667, 0.522], ["C", 0.0, 0.1667, 0.522], ["Si", 0.1667, 0.5, 0.4812], ["Si", 0.3333, 0.8333, 0.4812], ["Si", 0.1667, 1.0, 0.4812], ["Si", 0.3333, 0.3333, 0.4812], ["Si", 0.5, 0.6667, 0.4812], ["Si", 0.5, 0.1667, 0.4812], ["Si", 0.6667, 0.5, 0.4812], ["Si", 0.8333, 0.8333, 0.4812], ["Si", 0.6667, 1.0, 0.4812], ["Si", 0.8333, 0.3333, 0.4812], ["Si", 0.0, 0.6667, 0.4812], ["Si", 0.0, 0.1667, 0.4812], ["C", 0.1667, 0.6667, 0.4677], ["C", 0.3333, 0.0, 0.4677], ["C", 0.1667, 0.1667, 0.4677], ["C", 0.3333, 0.5, 0.4677], ["C", 0.5, 0.8333, 0.4677], ["C", 0.5, 0.3333, 0.4677], ["C", 0.6667, 0.6667, 0.4677], ["C", 0.8333, 0.0, 0.4677], ["C", 0.6667, 0.1667, 0.4677], ["C", 0.8333, 0.5, 0.4677], ["C", 0.0, 0.8333, 0.4677], ["C", 0.0, 0.3333, 0.4677], ["Si", 0.1667, 0.6667, 0.4271], ["Si", 0.3333, 0.0, 0.4271], ["Si", 0.1667, 0.1667, 0.4271], ["Si", 0.3333, 0.5, 0.4271], ["Si", 0.5, 0.8333, 0.4271], ["Si", 0.5, 0.3333, 0.4271], ["Si", 0.6667, 0.6667, 0.4271], ["Si", 0.8333, 0.0, 0.4271], ["Si", 0.6667, 0.1667, 0.4271], ["Si", 0.8333, 0.5, 0.4271], ["Si", 0.0, 0.8333, 0.4271], ["Si", 0.0, 0.3333, 0.4271], ["C", 1.0, 0.5, 0.4136], ["C", 0.1667, 0.8333, 0.4136], ["C", 0.0, 0.0, 0.4136], ["C", 0.1667, 0.3333, 0.4136], ["C", 0.3333, 0.6667, 0.4136], ["C", 0.3333, 0.1667, 0.4136], ["C", 0.5, 0.5, 0.4136], ["C", 0.6667, 0.8333, 0.4136], ["C", 0.5, 1.0, 0.4136], ["C", 0.6667, 0.3333, 0.4136], ["C", 0.8333, 0.6667, 0.4136], ["C", 0.8333, 0.1667, 0.4136], ["Si", 1.0, 0.5, 0.3729], ["Si", 0.1667, 0.8333, 0.3729], ["Si", 0.0, 0.0, 0.3729], ["Si", 0.1667, 0.3333, 0.3729], ["Si", 0.3333, 0.6667, 0.3729], ["Si", 0.3333, 0.1667, 0.3729], ["Si", 0.5, 0.5, 0.3729], ["Si", 0.6667, 0.8333, 0.3729], ["Si", 0.5, 1.0, 0.3729], ["Si", 0.6667, 0.3333, 0.3729], ["Si", 0.8333, 0.6667, 0.3729], ["Si", 0.8333, 0.1667, 0.3729], ["C", 0.1667, 0.6667, 0.3593], ["C", 0.3333, 0.0, 0.3593], ["C", 0.1667, 0.1667, 0.3593], ["C", 0.3333, 0.5, 0.3593], ["C", 0.5, 0.8333, 0.3593], ["C", 0.5, 0.3333, 0.3593], ["C", 0.6667, 0.6667, 0.3593], ["C", 0.8333, 0.0, 0.3593], ["C", 0.6667, 0.1667, 0.3593], ["C", 0.8333, 0.5, 0.3593], ["C", 0.0, 0.8333, 0.3593], ["C", 0.0, 0.3333, 0.3593], ["H", 0.1667, 0.6667, 0.3363], ["H", 0.3333, 0.0, 0.3363], ["H", 0.1667, 0.1667, 0.3363], ["H", 0.3333, 0.5, 0.3363], ["H", 0.5, 0.8333, 0.3363], ["H", 0.5, 0.3333, 0.3363], ["H", 0.6667, 0.6667, 0.3363], ["H", 0.8333, 0.0, 0.3363], ["H", 0.6667, 0.1667, 0.3363], ["H", 0.8333, 0.5, 0.3363], ["H", 0.0, 0.8333, 0.3363], ["H", 0.0, 0.3333, 0.3363], ["Si", 0.9986, 0.5013, 0.0008], ["Si", 0.1692, 0.8328, 0.0019], ["Si", 0.0019, 0.0007, 0.0001], ["Si", 0.166, 0.3332, 0.9984], ["Si", 0.3312, 0.665, 0.9994], ["Si", 0.3375, 0.1717, 0.9998], ["Si", 0.5026, 0.5037, 0.0002], ["Si", 0.6657, 0.8333, 0.9996], ["Si", 0.5009, 0.0012, 0.0001], ["Si", 0.6695, 0.3343, 0.9994], ["Si", 0.8336, 0.6666, 1.0], ["Si", 0.8369, 0.1657, 0.9997], ["C", 0.1676, 0.6658, 0.0144], ["C", 0.3356, 0.003, 0.0136], ["C", 0.1678, 0.1681, 0.0129], ["C", 0.3329, 0.4995, 0.0129], ["C", 0.4986, 0.8328, 0.013], ["C", 0.5042, 0.3365, 0.0134], ["C", 0.6683, 0.6691, 0.0136], ["C", 0.8343, 0.9986, 0.0133], ["C", 0.669, 0.1674, 0.0129], ["C", 0.8319, 0.5, 0.0139], ["C", 0.0011, 0.8339, 0.0136], ["C", 0.0011, 0.3338, 0.0133], ["Si", 0.1671, 0.6663, 0.0545], ["Si", 0.334, 0.0008, 0.0543], ["Si", 0.1668, 0.1672, 0.0539], ["Si", 0.3328, 0.4997, 0.0538], ["Si", 0.4996, 0.833, 0.0539], ["Si", 0.501, 0.334, 0.054], ["Si", 0.667, 0.6672, 0.0541], ["Si", 0.8334, 0.9996, 0.054], ["Si", 0.6672, 0.167, 0.0539], ["Si", 0.8326, 0.4998, 0.0543], ["Si", 0.9998, 0.8335, 0.0543], ["Si", 0.0004, 0.3333, 0.0539], ["C", 0.1667, 0.5, 0.0676], ["C", 0.3333, 0.8333, 0.0676], ["C", 0.1667, 1.0, 0.0676], ["C", 0.3333, 0.3333, 0.0676], ["C", 0.5, 0.6667, 0.0676], ["C", 0.5, 0.1667, 0.0676], ["C", 0.6667, 0.5, 0.0676], ["C", 0.8333, 0.8333, 0.0676], ["C", 0.6667, 1.0, 0.0676], ["C", 0.8333, 0.3333, 0.0676], ["C", 0.0, 0.6667, 0.0676], ["C", 0.0, 0.1667, 0.0676], ["Si", 0.1667, 0.5, 0.1083], ["Si", 0.3333, 0.8333, 0.1083], ["Si", 0.1667, 1.0, 0.1083], ["Si", 0.3333, 0.3333, 0.1083], ["Si", 0.5, 0.6667, 0.1083], ["Si", 0.5, 0.1667, 0.1083], ["Si", 0.6667, 0.5, 0.1083], ["Si", 0.8333, 0.8333, 0.1083], ["Si", 0.6667, 1.0, 0.1083], ["Si", 0.8333, 0.3333, 0.1083], ["Si", 0.0, 0.6667, 0.1083], ["Si", 0.0, 0.1667, 0.1083], ["C", 0.1667, 0.6667, 0.1219], ["C", 0.3333, 0.0, 0.1219], ["C", 0.1667, 0.1667, 0.1219], ["C", 0.3333, 0.5, 0.1219], ["C", 0.5, 0.8333, 0.1219], ["C", 0.5, 0.3333, 0.1219], ["C", 0.6667, 0.6667, 0.1219], ["C", 0.8333, 0.0, 0.1219], ["C", 0.6667, 0.1667, 0.1219], ["C", 0.8333, 0.5, 0.1219], ["C", 0.0, 0.8333, 0.1219], ["C", 0.0, 0.3333, 0.1219], ["Si", 0.1667, 0.6667, 0.1625], ["Si", 0.3333, 0.0, 0.1625], ["Si", 0.1667, 0.1667, 0.1625], ["Si", 0.3333, 0.5, 0.1625], ["Si", 0.5, 0.8333, 0.1625], ["Si", 0.5, 0.3333, 0.1625], ["Si", 0.6667, 0.6667, 0.1625], ["Si", 0.8333, 0.0, 0.1625], ["Si", 0.6667, 0.1667, 0.1625], ["Si", 0.8333, 0.5, 0.1625], ["Si", 0.0, 0.8333, 0.1625], ["Si", 0.0, 0.3333, 0.1625], ["C", 1.0, 0.5, 0.1759], ["C", 0.1667, 0.8333, 0.1759], ["C", 0.0, 0.0, 0.1759], ["C", 0.1667, 0.3333, 0.1759], ["C", 0.3333, 0.6667, 0.1759], ["C", 0.3333, 0.1667, 0.1759], ["C", 0.5, 0.5, 0.1759], ["C", 0.6667, 0.8333, 0.1759], ["C", 0.5, 1.0, 0.1759], ["C", 0.6667, 0.3333, 0.1759], ["C", 0.8333, 0.6667, 0.1759], ["C", 0.8333, 0.1667, 0.1759], ["Si", 1.0, 0.5, 0.2167], ["Si", 0.1667, 0.8333, 0.2167], ["Si", 0.0, 0.0, 0.2167], ["Si", 0.1667, 0.3333, 0.2167], ["Si", 0.3333, 0.6667, 0.2167], ["Si", 0.3333, 0.1667, 0.2167], ["Si", 0.5, 0.5, 0.2167], ["Si", 0.6667, 0.8333, 0.2167], ["Si", 0.5, 1.0, 0.2167], ["Si", 0.6667, 0.3333, 0.2167], ["Si", 0.8333, 0.6667, 0.2167], ["Si", 0.8333, 0.1667, 0.2167], ["C", 0.1667, 0.6667, 0.2302], ["C", 0.3333, 0.0, 0.2302], ["C", 0.1667, 0.1667, 0.2302], ["C", 0.3333, 0.5, 0.2302], ["C", 0.5, 0.8333, 0.2302], ["C", 0.5, 0.3333, 0.2302], ["C", 0.6667, 0.6667, 0.2302], ["C", 0.8333, 0.0, 0.2302], ["C", 0.6667, 0.1667, 0.2302], ["C", 0.8333, 0.5, 0.2302], ["C", 0.0, 0.8333, 0.2302], ["C", 0.0, 0.3333, 0.2302], ["H", 0.1667, 0.6667, 0.2533], ["H", 0.3333, 0.0, 0.2533], ["H", 0.1667, 0.1667, 0.2533], ["H", 0.3333, 0.5, 0.2533], ["H", 0.5, 0.8333, 0.2533], ["H", 0.5, 0.3333, 0.2533], ["H", 0.6667, 0.6667, 0.2533], ["H", 0.8333, 0.0, 0.2533], ["H", 0.6667, 0.1667, 0.2533], ["H", 0.8333, 0.5, 0.2533], ["H", 0.0, 0.8333, 0.2533], ["H", 0.0, 0.3333, 0.2533], ["Mg", 0.1294, 0.4804, 0.9429], ["Mg", 0.7588, 0.6857, 0.7577], ["O", 0.6691, 0.328, 0.625], ["O", 0.4839, 0.6002, 0.6756], ["Lu", 0.8533, 0.5225, 0.9316], ["O", 0.5066, 0.5005, 0.6239], ["O", 0.628, 0.5735, 0.7244], ["O", 0.5032, 0.6205, 0.8622], ["Lu", 0.097, 0.3934, 0.8143], ["Lu", 0.1705, 0.6308, 0.7143], ["Lu", 0.9513, 0.42, 0.8687], ["O", 0.0784, 0.5307, 0.6753], ["Mg", 0.1657, 0.1524, 0.6452], ["Lu", 0.0173, 0.6978, 0.8238], ["Lu", 0.6055, 0.7695, 0.7086], ["O", 0.8337, 0.153, 0.9648], ["O", 0.8376, 0.5384, 0.8489], ["O", 0.7465, 0.2448, 0.8598], ["Mg", 0.7097, 0.0959, 0.7048], ["O", 0.9893, 0.4438, 0.9118], ["O", 0.6126, 0.9274, 0.6788], ["O", 0.6573, 0.8298, 0.9643], ["O", 0.2961, 0.0816, 0.7497], ["O", 0.6072, 0.0036, 0.7435], ["Lu", 0.8008, 0.9918, 0.7643], ["O", 0.6986, 0.7815, 0.909], ["O", 0.993, 0.7286, 0.9122], ["O", 0.6476, 0.4485, 0.9098], ["Mg", 0.0137, 0.8332, 0.9478], ["O", 0.171, 0.8281, 0.9669], ["Mg", 0.6777, 0.1603, 0.9454], ["O", 0.9028, 0.1996, 0.6765], ["Lu", 0.1089, 0.9028, 0.8863], ["O", 0.8257, 0.167, 0.6241], ["O", 0.2813, 0.8822, 0.8611], ["O", 0.8008, 0.8178, 0.6815], ["O", 0.4987, 0.0067, 0.6255], ["O", 0.5102, 0.5138, 0.9652], ["O", 0.3554, 0.3663, 0.9145], ["Lu", 0.6842, 0.6279, 0.6533], ["O", 0.6847, 0.3307, 0.7488], ["Mg", 0.5121, 0.3594, 0.943], ["Lu", 0.83, 0.0027, 0.6537], ["Lu", 0.8989, 0.4574, 0.7636], ["O", 0.169, 0.837, 0.6257], ["O", 0.4495, 0.2951, 0.6894], ["O", 0.1855, 0.8839, 0.8017], ["Mg", 0.3471, 0.5127, 0.6428], ["O", 0.0049, 0.9989, 0.9642], ["O", 0.3434, 0.6739, 0.625], ["Mg", 0.2791, 0.1597, 0.7117], ["Mg", 0.5004, 0.8419, 0.6439], ["O", 0.2089, 0.7004, 0.7599], ["O", 0.0194, 0.4228, 0.7324], ["Lu", 0.4892, 0.4198, 0.8789], ["O", 0.3331, 0.1677, 0.6252], ["O", 0.9082, 0.6509, 0.7786], ["O", 0.9714, 0.8537, 0.8474], ["Lu", 0.6645, 0.4051, 0.7069], ["Mg", 0.4174, 0.4685, 0.7104], ["Lu", 0.1909, 0.1735, 0.9335], ["Lu", 0.5042, 0.1803, 0.6518], ["O", 0.1465, 0.5801, 0.8423], ["O", 0.2815, 0.4523, 0.7868], ["O", 0.4819, 0.2718, 0.8493], ["O", 0.6711, 0.3311, 0.9631], ["O", 0.6278, 0.7669, 0.7646], ["Mg", 0.9754, 0.8976, 0.7056], ["Lu", 0.3321, 0.8742, 0.9361], ["O", 0.0877, 0.7841, 0.7075], ["O", 0.2605, 0.0128, 0.919], ["O", 0.1105, 0.0924, 0.6862], ["O", 0.8529, 0.6817, 0.6238], ["O", 0.8015, 0.5297, 0.6731], ["O", 0.1827, 0.3332, 0.6269], ["Lu", 0.5151, 0.1195, 0.7599], ["O", 0.93, 0.8825, 0.7484], ["O", 0.9942, 0.5059, 0.9663], ["O", 0.9952, 0.0094, 0.6249], ["O", 0.7669, 0.9494, 0.8485], ["Lu", 0.1183, 0.8464, 0.759], ["O", 0.9075, 0.3979, 0.8046], ["Lu", 0.8212, 0.9811, 0.9325], ["O", 0.6675, 0.2296, 0.6841], ["Lu", 0.3455, 0.7153, 0.8653], ["O", 0.35, 0.1919, 0.9651], ["O", 0.0136, 0.031, 0.9044], ["O", 0.8429, 0.6695, 0.965], ["Lu", 0.3875, 0.6617, 0.7675], ["O", 0.2504, 0.308, 0.7303], ["Lu", 0.217, 0.2292, 0.7758], ["Lu", 0.6822, 0.3297, 0.829], ["O", 0.2143, 0.1553, 0.8184], ["O", 0.1592, 0.3308, 0.9629], ["Lu", 0.7387, 0.7591, 0.8664], ["O", 0.8658, 0.0726, 0.7245], ["O", 0.0258, 0.2697, 0.8515], ["O", 0.3556, 0.7175, 0.9093], ["O", 0.3765, 0.6322, 0.7237], ["Lu", 0.0254, 0.6823, 0.6552], ["Lu", 0.8654, 0.3499, 0.6547], ["Lu", 0.5056, 0.6631, 0.9344], ["O", 0.5319, 0.1337, 0.8034], ["Lu", 0.9953, 0.0704, 0.8347], ["O", 0.3242, 0.6611, 0.9636], ["Lu", 0.3406, 0.0578, 0.8291], ["Lu", 0.0447, 0.2579, 0.7106], ["O", 0.993, 0.1559, 0.7902], ["Mg", 0.7342, 0.0754, 0.8728], ["O", 0.5019, 0.0057, 0.9645], ["O", 0.6652, 0.829, 0.6252], ["O", 0.6977, 0.0619, 0.9126], ["O", 0.9921, 0.5129, 0.6233]]}, "structure_after_r2scan": {"lattice_angstrom": [[9.228, 5.328, 0.0], [-9.228, 5.328, 0.0], [0.0, 0.0, 46.481]], "sites_fractional": [["Si", 0.9994, 0.5004, 0.5895], ["Si", 0.1666, 0.8335, 0.5913], ["Si", 0.9977, 0.9988, 0.5894], ["Si", 0.1667, 0.3312, 0.591], ["Si", 0.3324, 0.6668, 0.5899], ["Si", 0.3312, 0.1651, 0.589], ["Si", 0.5012, 0.4979, 0.589], ["Si", 0.6677, 0.8309, 0.5895], ["Si", 0.4989, 0.001, 0.5893], ["Si", 0.6669, 0.332, 0.5893], ["Si", 0.8375, 0.6685, 0.5891], ["Si", 0.831, 0.1645, 0.5896], ["C", 0.1665, 0.6669, 0.5766], ["C", 0.3322, 0.999, 0.5763], ["C", 0.1653, 0.1659, 0.5762], ["C", 0.3328, 0.4991, 0.5767], ["C", 0.5007, 0.8335, 0.5767], ["C", 0.4997, 0.3313, 0.576], ["C", 0.6682, 0.6657, 0.5761], ["C", 0.8316, 0.9985, 0.576], ["C", 0.6661, 0.1659, 0.5758], ["C", 0.8328, 0.4994, 0.576], ["C", 0.0019, 0.8348, 0.5761], ["C", 0.0003, 0.3326, 0.5772], ["Si", 0.1666, 0.6668, 0.5358], ["Si", 0.3327, 0.9994, 0.5356], ["Si", 0.1663, 0.1666, 0.5356], ["Si", 0.3327, 0.4995, 0.5358], ["Si", 0.5002, 0.8335, 0.5357], ["Si", 0.5, 0.3328, 0.5354], ["Si", 0.6671, 0.6667, 0.5354], ["Si", 0.8328, 0.9996, 0.5355], ["Si", 0.6664, 0.1664, 0.5354], ["Si", 0.833, 0.4997, 0.5354], ["Si", 0.0007, 0.8337, 0.5356], ["Si", 0.0004, 0.3332, 0.5359], ["C", 0.1667, 0.5, 0.522], ["C", 0.3333, 0.8333, 0.522], ["C", 0.1667, 1.0, 0.522], ["C", 0.3333, 0.3333, 0.522], ["C", 0.5, 0.6667, 0.522], ["C", 0.5, 0.1667, 0.522], ["C", 0.6667, 0.5, 0.522], ["C", 0.8333, 0.8333, 0.522], ["C", 0.6667, 1.0, 0.522], ["C", 0.8333, 0.3333, 0.522], ["C", 0.0, 0.6667, 0.522], ["C", 0.0, 0.1667, 0.522], ["Si", 0.1667, 0.5, 0.4812], ["Si", 0.3333, 0.8333, 0.4812], ["Si", 0.1667, 1.0, 0.4812], ["Si", 0.3333, 0.3333, 0.4812], ["Si", 0.5, 0.6667, 0.4812], ["Si", 0.5, 0.1667, 0.4812], ["Si", 0.6667, 0.5, 0.4812], ["Si", 0.8333, 0.8333, 0.4812], ["Si", 0.6667, 1.0, 0.4812], ["Si", 0.8333, 0.3333, 0.4812], ["Si", 0.0, 0.6667, 0.4812], ["Si", 0.0, 0.1667, 0.4812], ["C", 0.1667, 0.6667, 0.4677], ["C", 0.3333, 0.0, 0.4677], ["C", 0.1667, 0.1667, 0.4677], ["C", 0.3333, 0.5, 0.4677], ["C", 0.5, 0.8333, 0.4677], ["C", 0.5, 0.3333, 0.4677], ["C", 0.6667, 0.6667, 0.4677], ["C", 0.8333, 0.0, 0.4677], ["C", 0.6667, 0.1667, 0.4677], ["C", 0.8333, 0.5, 0.4677], ["C", 0.0, 0.8333, 0.4677], ["C", 0.0, 0.3333, 0.4677], ["Si", 0.1667, 0.6667, 0.4271], ["Si", 0.3333, 0.0, 0.4271], ["Si", 0.1667, 0.1667, 0.4271], ["Si", 0.3333, 0.5, 0.4271], ["Si", 0.5, 0.8333, 0.4271], ["Si", 0.5, 0.3333, 0.4271], ["Si", 0.6667, 0.6667, 0.4271], ["Si", 0.8333, 0.0, 0.4271], ["Si", 0.6667, 0.1667, 0.4271], ["Si", 0.8333, 0.5, 0.4271], ["Si", 0.0, 0.8333, 0.4271], ["Si", 0.0, 0.3333, 0.4271], ["C", 1.0, 0.5, 0.4136], ["C", 0.1667, 0.8333, 0.4136], ["C", 0.0, 0.0, 0.4136], ["C", 0.1667, 0.3333, 0.4136], ["C", 0.3333, 0.6667, 0.4136], ["C", 0.3333, 0.1667, 0.4136], ["C", 0.5, 0.5, 0.4136], ["C", 0.6667, 0.8333, 0.4136], ["C", 0.5, 1.0, 0.4136], ["C", 0.6667, 0.3333, 0.4136], ["C", 0.8333, 0.6667, 0.4136], ["C", 0.8333, 0.1667, 0.4136], ["Si", 1.0, 0.5, 0.3729], ["Si", 0.1667, 0.8333, 0.3729], ["Si", 0.0, 0.0, 0.3729], ["Si", 0.1667, 0.3333, 0.3729], ["Si", 0.3333, 0.6667, 0.3729], ["Si", 0.3333, 0.1667, 0.3729], ["Si", 0.5, 0.5, 0.3729], ["Si", 0.6667, 0.8333, 0.3729], ["Si", 0.5, 1.0, 0.3729], ["Si", 0.6667, 0.3333, 0.3729], ["Si", 0.8333, 0.6667, 0.3729], ["Si", 0.8333, 0.1667, 0.3729], ["C", 0.1667, 0.6667, 0.3593], ["C", 0.3333, 0.0, 0.3593], ["C", 0.1667, 0.1667, 0.3593], ["C", 0.3333, 0.5, 0.3593], ["C", 0.5, 0.8333, 0.3593], ["C", 0.5, 0.3333, 0.3593], ["C", 0.6667, 0.6667, 0.3593], ["C", 0.8333, 0.0, 0.3593], ["C", 0.6667, 0.1667, 0.3593], ["C", 0.8333, 0.5, 0.3593], ["C", 0.0, 0.8333, 0.3593], ["C", 0.0, 0.3333, 0.3593], ["H", 0.1667, 0.6667, 0.3363], ["H", 0.3333, 0.0, 0.3363], ["H", 0.1667, 0.1667, 0.3363], ["H", 0.3333, 0.5, 0.3363], ["H", 0.5, 0.8333, 0.3363], ["H", 0.5, 0.3333, 0.3363], ["H", 0.6667, 0.6667, 0.3363], ["H", 0.8333, 0.0, 0.3363], ["H", 0.6667, 0.1667, 0.3363], ["H", 0.8333, 0.5, 0.3363], ["H", 0.0, 0.8333, 0.3363], ["H", 0.0, 0.3333, 0.3363], ["Si", 0.0002, 0.5, 0.0008], ["Si", 0.1694, 0.8306, 0.002], ["Si", 0.0009, 0.9983, 0.9996], ["Si", 0.1665, 0.3316, 0.9979], ["Si", 0.3329, 0.6646, 0.0001], ["Si", 0.3363, 0.1684, 0.9997], ["Si", 0.5024, 0.5001, 0.0002], ["Si", 0.6648, 0.83, 0.9994], ["Si", 0.4993, 0.9985, 0.0002], ["Si", 0.6693, 0.3314, 0.9998], ["Si", 0.8331, 0.6637, 0.9999], ["Si", 0.8355, 0.1622, 0.9989], ["C", 0.1681, 0.6644, 0.0145], ["C", 0.3348, 0.0009, 0.0137], ["C", 0.1671, 0.1659, 0.0125], ["C", 0.3334, 0.4976, 0.0127], ["C", 0.4998, 0.8321, 0.0132], ["C", 0.5033, 0.3335, 0.0133], ["C", 0.6678, 0.6663, 0.0134], ["C", 0.8336, 0.9962, 0.0129], ["C", 0.6686, 0.1646, 0.0128], ["C", 0.8327, 0.498, 0.0137], ["C", 0.0008, 0.832, 0.0133], ["C", 0.0004, 0.3311, 0.0126], ["Si", 0.1671, 0.666, 0.0546], ["Si", 0.3338, 0.0005, 0.0542], ["Si", 0.1665, 0.1667, 0.0536], ["Si", 0.3328, 0.4992, 0.0537], ["Si", 0.4999, 0.833, 0.054], ["Si", 0.5008, 0.3335, 0.054], ["Si", 0.6669, 0.6667, 0.054], ["Si", 0.8333, 0.9992, 0.0538], ["Si", 0.6672, 0.1664, 0.0538], ["Si", 0.8327, 0.4994, 0.0542], ["Si", 0.9998, 0.8332, 0.0541], ["Si", 0.0001, 0.3326, 0.0536], ["C", 0.1667, 0.5, 0.0676], ["C", 0.3333, 0.8333, 0.0676], ["C", 0.1667, 1.0, 0.0676], ["C", 0.3333, 0.3333, 0.0676], ["C", 0.5, 0.6667, 0.0676], ["C", 0.5, 0.1667, 0.0676], ["C", 0.6667, 0.5, 0.0676], ["C", 0.8333, 0.8333, 0.0676], ["C", 0.6667, 1.0, 0.0676], ["C", 0.8333, 0.3333, 0.0676], ["C", 0.0, 0.6667, 0.0676], ["C", 0.0, 0.1667, 0.0676], ["Si", 0.1667, 0.5, 0.1083], ["Si", 0.3333, 0.8333, 0.1083], ["Si", 0.1667, 1.0, 0.1083], ["Si", 0.3333, 0.3333, 0.1083], ["Si", 0.5, 0.6667, 0.1083], ["Si", 0.5, 0.1667, 0.1083], ["Si", 0.6667, 0.5, 0.1083], ["Si", 0.8333, 0.8333, 0.1083], ["Si", 0.6667, 1.0, 0.1083], ["Si", 0.8333, 0.3333, 0.1083], ["Si", 0.0, 0.6667, 0.1083], ["Si", 0.0, 0.1667, 0.1083], ["C", 0.1667, 0.6667, 0.1219], ["C", 0.3333, 0.0, 0.1219], ["C", 0.1667, 0.1667, 0.1219], ["C", 0.3333, 0.5, 0.1219], ["C", 0.5, 0.8333, 0.1219], ["C", 0.5, 0.3333, 0.1219], ["C", 0.6667, 0.6667, 0.1219], ["C", 0.8333, 0.0, 0.1219], ["C", 0.6667, 0.1667, 0.1219], ["C", 0.8333, 0.5, 0.1219], ["C", 0.0, 0.8333, 0.1219], ["C", 0.0, 0.3333, 0.1219], ["Si", 0.1667, 0.6667, 0.1625], ["Si", 0.3333, 0.0, 0.1625], ["Si", 0.1667, 0.1667, 0.1625], ["Si", 0.3333, 0.5, 0.1625], ["Si", 0.5, 0.8333, 0.1625], ["Si", 0.5, 0.3333, 0.1625], ["Si", 0.6667, 0.6667, 0.1625], ["Si", 0.8333, 0.0, 0.1625], ["Si", 0.6667, 0.1667, 0.1625], ["Si", 0.8333, 0.5, 0.1625], ["Si", 0.0, 0.8333, 0.1625], ["Si", 0.0, 0.3333, 0.1625], ["C", 1.0, 0.5, 0.1759], ["C", 0.1667, 0.8333, 0.1759], ["C", 0.0, 0.0, 0.1759], ["C", 0.1667, 0.3333, 0.1759], ["C", 0.3333, 0.6667, 0.1759], ["C", 0.3333, 0.1667, 0.1759], ["C", 0.5, 0.5, 0.1759], ["C", 0.6667, 0.8333, 0.1759], ["C", 0.5, 1.0, 0.1759], ["C", 0.6667, 0.3333, 0.1759], ["C", 0.8333, 0.6667, 0.1759], ["C", 0.8333, 0.1667, 0.1759], ["Si", 1.0, 0.5, 0.2167], ["Si", 0.1667, 0.8333, 0.2167], ["Si", 0.0, 0.0, 0.2167], ["Si", 0.1667, 0.3333, 0.2167], ["Si", 0.3333, 0.6667, 0.2167], ["Si", 0.3333, 0.1667, 0.2167], ["Si", 0.5, 0.5, 0.2167], ["Si", 0.6667, 0.8333, 0.2167], ["Si", 0.5, 1.0, 0.2167], ["Si", 0.6667, 0.3333, 0.2167], ["Si", 0.8333, 0.6667, 0.2167], ["Si", 0.8333, 0.1667, 0.2167], ["C", 0.1667, 0.6667, 0.2302], ["C", 0.3333, 0.0, 0.2302], ["C", 0.1667, 0.1667, 0.2302], ["C", 0.3333, 0.5, 0.2302], ["C", 0.5, 0.8333, 0.2302], ["C", 0.5, 0.3333, 0.2302], ["C", 0.6667, 0.6667, 0.2302], ["C", 0.8333, 0.0, 0.2302], ["C", 0.6667, 0.1667, 0.2302], ["C", 0.8333, 0.5, 0.2302], ["C", 0.0, 0.8333, 0.2302], ["C", 0.0, 0.3333, 0.2302], ["H", 0.1667, 0.6667, 0.2533], ["H", 0.3333, 0.0, 0.2533], ["H", 0.1667, 0.1667, 0.2533], ["H", 0.3333, 0.5, 0.2533], ["H", 0.5, 0.8333, 0.2533], ["H", 0.5, 0.3333, 0.2533], ["H", 0.6667, 0.6667, 0.2533], ["H", 0.8333, 0.0, 0.2533], ["H", 0.6667, 0.1667, 0.2533], ["H", 0.8333, 0.5, 0.2533], ["H", 0.0, 0.8333, 0.2533], ["H", 0.0, 0.3333, 0.2533], ["Mg", 0.1389, 0.4856, 0.9422], ["Mg", 0.7357, 0.6778, 0.7575], ["O", 0.6653, 0.3219, 0.625], ["O", 0.4708, 0.5944, 0.676], ["Lu", 0.8504, 0.5097, 0.9335], ["O", 0.5033, 0.4977, 0.6241], ["O", 0.6075, 0.5586, 0.7258], ["O", 0.477, 0.6005, 0.8625], ["Lu", 0.0604, 0.3755, 0.8125], ["Lu", 0.1784, 0.6575, 0.7161], ["Lu", 0.9371, 0.3695, 0.8721], ["O", 0.063, 0.5066, 0.6821], ["Mg", 0.1626, 0.1481, 0.6451], ["Lu", 0.9517, 0.6459, 0.823], ["Lu", 0.5858, 0.7677, 0.7082], ["O", 0.8279, 0.1436, 0.9638], ["O", 0.7346, 0.5172, 0.8449], ["O", 0.7307, 0.2162, 0.8579], ["Mg", 0.7081, 0.0992, 0.7057], ["O", 0.9749, 0.4141, 0.914], ["O", 0.6088, 0.9268, 0.6781], ["O", 0.6547, 0.8209, 0.9638], ["O", 0.263, 0.0713, 0.7507], ["O", 0.5951, 0.9594, 0.7384], ["Lu", 0.7933, 0.9921, 0.7646], ["O", 0.6881, 0.7632, 0.9079], ["O", 0.9939, 0.7132, 0.9126], ["O", 0.6492, 0.4205, 0.9091], ["Mg", 0.0143, 0.8266, 0.9478], ["O", 0.1727, 0.8259, 0.967], ["Mg", 0.6706, 0.1511, 0.9451], ["O", 0.8938, 0.1895, 0.6802], ["Lu", 0.1017, 0.8845, 0.8862], ["O", 0.8251, 0.1609, 0.6249], ["O", 0.2919, 0.8633, 0.8624], ["O", 0.7848, 0.8111, 0.6834], ["O", 0.4954, 0.0022, 0.6251], ["O", 0.5096, 0.5046, 0.9648], ["O", 0.363, 0.3561, 0.9134], ["Lu", 0.6764, 0.6261, 0.6537], ["O", 0.6397, 0.2752, 0.745], ["Mg", 0.5111, 0.3484, 0.9428], ["Lu", 0.8358, 0.0005, 0.655], ["Lu", 0.8477, 0.4209, 0.7622], ["O", 0.1612, 0.8275, 0.6264], ["O", 0.4245, 0.2811, 0.689], ["O", 0.1401, 0.8213, 0.8037], ["Mg", 0.3411, 0.5062, 0.6426], ["O", 0.0014, 0.9937, 0.9633], ["O", 0.3413, 0.6705, 0.6253], ["Mg", 0.2482, 0.1497, 0.7111], ["Mg", 0.5031, 0.8404, 0.6427], ["O", 0.2887, 0.8039, 0.7552], ["O", 0.0441, 0.4821, 0.7425], ["Lu", 0.4966, 0.4003, 0.8771], ["O", 0.3278, 0.1641, 0.6246], ["O", 0.8755, 0.6268, 0.7748], ["O", 0.9523, 0.8272, 0.8483], ["Lu", 0.6359, 0.3862, 0.7063], ["Mg", 0.4014, 0.4611, 0.7107], ["Lu", 0.1903, 0.166, 0.933], ["Lu", 0.4943, 0.1704, 0.6503], ["O", 0.0903, 0.551, 0.8449], ["O", 0.2543, 0.4463, 0.7882], ["O", 0.4466, 0.223, 0.8497], ["O", 0.6716, 0.3266, 0.9635], ["O", 0.6138, 0.7575, 0.7706], ["Mg", 0.9632, 0.8841, 0.7049], ["Lu", 0.3287, 0.8613, 0.9363], ["O", 0.0767, 0.7841, 0.7104], ["O", 0.2501, 0.9974, 0.919], ["O", 0.0884, 0.0664, 0.6838], ["O", 0.8482, 0.6747, 0.6245], ["O", 0.7894, 0.5233, 0.6742], ["O", 0.178, 0.3286, 0.6268], ["Lu", 0.4663, 0.0487, 0.7567], ["O", 0.9055, 0.8849, 0.747], ["O", 0.0017, 0.5082, 0.9661], ["O", 0.9928, 0.0061, 0.6246], ["O", 0.7519, 0.9328, 0.8484], ["Lu", 0.097, 0.8396, 0.7604], ["O", 0.8695, 0.3934, 0.8053], ["Lu", 0.8124, 0.9674, 0.9317], ["O", 0.6556, 0.2214, 0.6829], ["Lu", 0.3073, 0.6699, 0.8668], ["O", 0.3468, 0.1851, 0.9648], ["O", 0.0091, 0.0204, 0.9026], ["O", 0.8417, 0.6642, 0.9647], ["Lu", 0.385, 0.6665, 0.769], ["O", 0.2234, 0.3019, 0.7294], ["Lu", 0.1937, 0.2188, 0.7758], ["Lu", 0.6454, 0.2913, 0.8283], ["O", 0.1853, 0.1091, 0.8146], ["O", 0.1639, 0.3303, 0.9622], ["Lu", 0.7155, 0.7321, 0.8644], ["O", 0.871, 0.1653, 0.7366], ["O", 0.0369, 0.2649, 0.8514], ["O", 0.3163, 0.6713, 0.9108], ["O", 0.3633, 0.6208, 0.7257], ["Lu", 0.0112, 0.6667, 0.6539], ["Lu", 0.8513, 0.3318, 0.6547], ["Lu", 0.4973, 0.6476, 0.9349], ["O", 0.5012, 0.0918, 0.8005], ["Lu", 0.9831, 0.0531, 0.8376], ["O", 0.3303, 0.6637, 0.9643], ["Lu", 0.3114, 0.0117, 0.8271], ["Lu", 0.0423, 0.3164, 0.7126], ["O", 0.9723, 0.1474, 0.7939], ["Mg", 0.6754, 0.0296, 0.8719], ["O", 0.496, 0.0001, 0.9645], ["O", 0.6683, 0.826, 0.6256], ["O", 0.6714, 0.0351, 0.9125], ["O", 0.9908, 0.503, 0.6248]]}, "definitions": "The barrier for holes is the channel's valence edge less the insulator's, and that for electrons is the insulator's conduction edge less the channel's. By our own rule, the glass's valence edge passes over one filled level for every 20 anions, which in oxides usually puts it 0.2 to 0.7 eV under the highest, and with nitrogen can put it further. Its conduction edge passes over up to as many empty levels that are spread over fewer than ten atoms.", "run_times": ["r²SCAN and HSE06 on the channel's crystal (8 atoms): 8 s on 16 vCPUs (Intel Xeon).", "melt, quench and vibrations of the glass with PET-MAD, 6 runs (108 atoms): 1,909 to 2,036 s each on 4 vCPUs (AMD EPYC).", "r²SCAN relaxation of the glass in the DFT code, 6 runs (108 atoms): 130 to 658 s each on 16 vCPUs (AMD EPYC, Intel Xeon).", "levels of the glass in the DFT code, once with HSE06 and twice with dielectric-dependent PBE0, 6 runs (108 atoms): 650 to 868 s each on 16 vCPUs (AMD EPYC, Intel Xeon).", "melt and quench of the insulator on the channel with PET-MAD, 10 runs (281 atoms): 825 to 1,439 s each on 16 vCPUs (AMD EPYC, Intel Xeon).", "r²SCAN relaxation of the stack in the DFT code, 10 runs (377 atoms): 277 to 1,169 s each on 16 vCPUs (Intel Xeon)."]}